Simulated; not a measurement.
{"formula": "BiAuIn4Se8", "space_group": "R3m", "property": "electric field gradients and quadrupole couplings", "method": {"name": "r²SCAN+rVV10", "program": "dft", "known_error": "These runs use's own PAW data, which differ from the ground state's."}, "notes": ["Spin–orbit coupling is left out, which can move the gradients at and beside Bi, Au and In. In our tests it moved some heavy elements' by next to nothing, and Bi's in Bi₂Se₃ by over half.", "The remaining notes are on the crystal's structure and ground state.", "The ground state's two gaps alone don't show whether spin–orbit coupling has inverted the bands.", "Without spin–orbit coupling, the gap in r²SCAN+rVV10 of a compound of Pb, Bi or Po can be far wider than the real one, as it is in PbTe and Bi₂Te₃."], "structure": {"cell": {"a": 8.104, "c": 19.888}, "sites": [["Bi", "3a", 0, 0, 0], ["Au", "3a", 0, 0, 0.3638], ["In", "3a", 0, 0, 0.6175], ["In", "9b", 0.1736, 0.8264, 0.8255], ["Se", "3a", 0, 0, 0.2366], ["Se", "3a", 0, 0, 0.7522], ["Se", "9b", 0.1636, 0.8364, 0.0836], ["Se", "9b", 0.1732, 0.8268, 0.5693]], "relaxed_in": "r²SCAN+rVV10", "starting_structure": "a calculated one from the Alexandria database"}, "values": {"sites": {"Bi": {"Vzz_1e21_V_per_m2": -6.59, "asymmetry": 0.0, "Vzz_axis": "along c", "isotope": "209Bi", "quadrupole_coupling_size_MHz": 67.2, "highest_NQR_line_MHz": 11.2}, "Au": {"Vzz_1e21_V_per_m2": -7.91, "asymmetry": 0.0, "isotope": "197Au", "quadrupole_coupling_size_MHz": 105, "highest_NQR_line_MHz": 52.3}, "In1": {"Vzz_1e21_V_per_m2": 0.043, "asymmetry": 0.0, "isotope": "115In", "quadrupole_coupling_size_MHz": 0.806, "highest_NQR_line_MHz": 0.134}, "In2": {"Vzz_1e21_V_per_m2": -1.33, "asymmetry": 0.12, "isotope": "115In", "quadrupole_coupling_size_MHz": 24.7, "highest_NQR_line_MHz": 4.12}, "Se1": {"Vzz_1e21_V_per_m2": 6.98, "asymmetry": 0.0}, "Se2": {"Vzz_1e21_V_per_m2": 18.1, "asymmetry": 0.0}, "Se3": {"Vzz_1e21_V_per_m2": 6.86, "asymmetry": 0.46}, "Se4": {"Vzz_1e21_V_per_m2": 18.6, "asymmetry": 0.5}}}, "ground_state": {"method": "r²SCAN+rVV10", "program": "dft", "energy_above_hull_meV_per_atom": 46, "magnetic_order": "none"}, "notes_on_the_results": {"notes": ["The gradients are for atoms at rest. Vzz is the tensor's principal value of largest size. A coupling is the size of eQVzz/h, for the isotope's tabulated quadrupole moment Q (Stone, IAEA, INDC(NDS)-0833, 2021, and for Bi arXiv:2503.19488). A site's number counts its element's sites in the structure's order.", "By Löwdin's projections in the DFT code, Bi's p orbital along the axis of Vzz holds 0.77 electrons, and the two across it 0.76 each on average. These counts move charge from anions to cations, so they compare only between sites with like neighbours, and to about 0.03 electron. In our tests an imbalance of under 0.2 electron followed the gradient poorly.", "The gradient at Au is less sure than the known error says. Those of linear gold(I) were 11 to 38% too small, and those of square-planar gold(III) up to 1.9 mm/s off, most of all where the measured one is near zero."]}, "run_times": {"this_property": ["r²SCAN+rVV10 single point with electric field gradients (14 atoms, 5×5×5 k-mesh): 61 s on 4 vCPUs (Intel Xeon).", "r²SCAN+rVV10 single point (14 atoms, 5×5×5 k-mesh): 69 s on 4 vCPUs (AMD EPYC).", "Together these used 8.7 vCPU-minutes."]}}